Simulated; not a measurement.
{"material": "amorphous Hf₀.₈Si₀.₂O₁.₄₅N₀.₃₆ on SiGe", "family": "amorphous insulators on silicon, germanium and other cubic channels", "design": {"channel": "SiGe", "host": "Hf", "guest": "Si", "share": 0.2, "nitrogen": 0.2}, "what": "band alignment of amorphous Hf₀.₈Si₀.₂O₁.₄₅N₀.₃₆ and SiGe(001), as the mean of 10 stacks", "method": "A stack is periodic, with two abrupt interfaces on SiGe(001), and has no native oxide, interlayer, hydrogen or fixed charge. The insulator has just enough extra anions to take the electrons of the faces' cut bonds. The channel is an unstrained, ordered cell of eight atoms, and not a random alloy. The insulator was melted and quenched between the faces by the learned potential PET-MAD, with every mass set to 25 u, under restraints that keep the channel whole, its back bonds free of anions, the anions apart and the film unpolarised. Then r²SCAN relaxed it for up to about eight steps at one k-point, with the channel's inner planes held, and lined up the two sides by the potentials at their atoms. The insulator's edges are medians over 6 cells of the glass alone, which PET-MAD quenched and r²SCAN relaxed. They are from PBE0 with 1/ε∞ of exact exchange, in one snapshot of PET-MAD's zero-point and 300 K vibrations. The channel's edges are HSE06's at r²SCAN's lattice, with the valence edge raised as spin–orbit coupling raises r²SCAN's. The code is our DFT code, but for the channel's lattice and spin–orbit shift and the glass's ε∞, which are VASP's. The optical permittivity is from r²SCAN in VASP.", "check_against_measurements": {"summary": "This method failed its check, against internal photoemission from one group on 12 channels and photoemission from seven groups on silicon. Between channels, a change in the insulator's conduction edge over the channel's valence edge was 0.68 eV off (root mean square), where 0.5 was allowed and predicting no change gives 0.70. A change of insulator was 0.69 eV off for electrons, against 0.64, and 0.87 for holes, against 0.92. Without silica, both were about twice as far off as predicting no change. Against internal photoemission, the conduction edges of insulators other than silica lay 0.5 eV too low on silicon, on average, and 0.5 eV too high on germanium. Barriers for holes were 0.7 eV too high on average, and Al₂O₃'s and HfO₂'s on silicon 0.9 to 2.3 eV too high. Nine of the alloy channels weren't compared, SiGe among them. The channel's gap, which the barrier for electrons subtracts, is unchecked, as are the density, the permittivity and the bonds.", "properties": {}}, "caveats": ["The potential feels no long-range field, and it sets where the ions near the interface end up, and so the interface's dipole. Melting eight pairs again in r²SCAN moved their mean barriers by up to 0.7 eV, and the standard errors leave that out.", "A stack has a gap if r²SCAN gives it over 0.3 eV at its one k-point. The others are averaged in, and the mean is unsound if they are the majority.", "By our own rule, a cell is partly crystallised if its cations' strongest Bragg peak is over half a perfect crystal's. Glassy ones have 0.15 to 0.4 of it, and some lie between.", "The hybrid's gaps of these glasses can miss those of real films by about 2 eV either way. Silica's is 9.9 eV against a measured 8.9 (Afanas'ev and Stesmans, 2000)."], "percent_of_stacks_with_a_gap": 60.0, "channel_gap_ev": 0.881, "values": {"electron_barrier_ev": 2.209, "hole_barrier_ev": 2.201, "insulator_gap_ev": 5.29, "density_g_cm3": 7.67, "optical_permittivity": 4.077}, "standard_errors_of_sampling": {"electron_barrier_ev": 0.165, "hole_barrier_ev": 0.154, "insulator_gap_ev": 0.061, "density_g_cm3": 0.129, "optical_permittivity": 0.069}, "standard_deviation_between_stacks_ev": 0.475, "with_the_glass_edges_from": {"r2scan": {"electron_barrier_ev": 1.563, "hole_barrier_ev": 1.326}, "hse06": {"electron_barrier_ev": 1.94, "hole_barrier_ev": 1.887}, "dielectric_dependent_pbe0_at_rest": {"electron_barrier_ev": 2.287, "hole_barrier_ev": 2.266}}, "partly_crystallised_but_counted_with_the_rest": {"stacks": "0 of 10", "cells_of_the_glass": "0 of 6"}, "definitions": "The barrier for holes is the channel's valence edge less the insulator's, and that for electrons is the insulator's conduction edge less the channel's. By our own rule, the glass's valence edge passes over one filled level for every 20 anions, which in oxides usually puts it 0.2 to 0.7 eV under the highest, and with nitrogen can put it further. Its conduction edge passes over up to as many empty levels that are spread over fewer than ten atoms.", "run_times": ["r²SCAN and HSE06 on the channel's crystal in our DFT code (8 atoms): 40 s on 16 vCPUs (AMD EPYC).", "melt, quench and vibrations of the glass with PET-MAD, 6 runs (99 atoms): 924 to 2,653 s each on 4 vCPUs (AMD EPYC, Intel Xeon).", "r²SCAN relaxation of the glass in our DFT code, 6 runs (99 atoms): 152 to 981 s each on 16 vCPUs (AMD EPYC, Intel Xeon).", "levels of the glass in our DFT code, once with HSE06 and twice with dielectric-dependent PBE0, 6 runs (99 atoms): 371 to 793 s each on 16 vCPUs (AMD EPYC, Intel Xeon).", "melt and quench of the insulator on the channel with PET-MAD, 10 runs (229 atoms): 506 to 1,579 s each on 16 vCPUs (AMD EPYC, Intel Xeon).", "r²SCAN relaxation of the stack in our DFT code, 10 runs (229 atoms): 292 to 938 s each on 16 vCPUs (AMD EPYC, Intel Xeon)."]}